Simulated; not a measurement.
{"formula": "BiSb3O9", "space_group": "P2_1/m", "property": "point defect", "of": {"defect": "Ni on Sb's site", "site": ["Sb", "4f", 0.4704, 0.0052, 0.6993]}, "method": {"name": "HSE06 supercell at one k-point, with the atoms held where r²SCAN left them after a search in PBEsol, and corrected for its size", "program": "VASP 6.6.1, with our DFT code for the band gap and the permittivities, and pydefect 0.10.1 for the correction", "known_error": "Twelve levels of V to Ni in five semiconductors, none an oxide or halide, lay 0.2 eV too near the valence band on average and up to 0.75."}, "notes": ["Only the nearest neighbours are listed, so longer bonds may be left out."], "caution": "Some of these results are doubtful; see the notes after them.", "values": {"host_band_gap_eV": 3.68, "stable_charges": null, "transition_levels": [{"charges": "+3/+2", "above_valence_band_eV": 0.55, "below_conduction_band_eV": 3.13}, {"charges": "+2/0", "above_valence_band_eV": null, "below_conduction_band_eV": null}, {"charges": "0/-2", "above_valence_band_eV": null, "below_conduction_band_eV": null}, {"charges": "-2/-3", "above_valence_band_eV": 2.15, "below_conduction_band_eV": 1.53}]}, "structure": {"cell": {"a": 5.456, "b": 7.516, "c": 8.077, "beta": 93.85}, "sites": [["Bi", "2e", 0.0461, 0.25, 0.4316], ["Sb", "2a", 0, 0, 0], ["Sb", "4f", 0.4704, 0.0052, 0.6993], ["O", "2e", 0.1052, 0.25, 0.9909], ["O", "2e", 0.3519, 0.25, 0.6628], ["O", "2e", 0.4204, 0.25, 0.3072], ["O", "4f", 0.1514, 0.5555, 0.7826], ["O", "4f", 0.272, 0.5352, 0.4717], ["O", "4f", 0.3161, 0.5615, 0.1155]], "relaxed_in": "r²SCAN", "starting_structure": "a calculated one from the Alexandria database"}, "ground_state": {"method": "r²SCAN", "program": "our DFT code", "energy_above_hull_meV_per_atom": 2, "magnetic_order": "none"}, "notes_on_the_results": {"notes": ["Charges from +3 to −3 were calculated, in a supercell of 104 atoms whose images lie 11.0 Å apart. There, at one mean-value k-point, away from Γ, VASP relaxed 35 defect structures with PBEsol, and then, with r²SCAN, the best at each charge that the defect held. A relaxation stops, often at its first step in the second functional, once it is predicted to gain under 4 meV more in the first or 8 meV in the second, and that gain is counted. One that runs out of steps may have up to 50 meV left. The size correction (after Kumagai and Oba) uses a static permittivity of 15 to 25 by axis. Of two sites it is on the one that is lowest at a charge of −3, by 1.63 eV in PBEsol. Its other charges were started only there, and on another site its levels may differ.", "VASP then ran HSE06 on eight of the defect's structures and on the perfect cell, with the atoms held. Those are the states that were stable in r²SCAN or might become so, with any other spin that lay lowest in PBEsol but that neither of the two could hold, and the hybrid hasn't tested any other charge. The valence-band top is the perfect cell's highest level, moved by r²SCAN's step from its k-point to the true top, and the gap of 3.7 eV is HSE06's by our DFT code. These values leave out spin–orbit coupling, which narrows the ground state's gap by 0.05 eV.", "The study in r²SCAN has these doubts. The closed shell at a charge of +1 came out unstable beside a stable open one, from whose structure it wasn't started. So a lower form or spin of it may have been missed, and its energy and levels aren't settled. The hybrid ran only on its structures, so a level beside a charge of +1 isn't settled here either.", "At a charge of −1 it was run only without spin, between two states that have spin. So a lower state there may have been missed, and the level that skips it isn't settled.", "As the Fermi level rises through the gap, the defect's charge seems to go from +3 to +2, then 0, then −2, then −3. (+3/+2) lies 0.55 eV above the valence-band top and 3.13 eV below the conduction-band bottom. (+2/0) isn't settled, and came out 0.63 eV above the valence-band top and 3.05 eV below the conduction-band bottom. It takes more than one electron at once (negative U), and there the charge +1 lies 0.12 eV higher. (0/−2) isn't settled, and came out 0.86 eV above the valence-band top and 2.82 eV below the conduction-band bottom. It takes more than one electron at once (negative U), and there the charge −1 lies 0.36 eV higher. (−2/−3) lies 2.15 eV above the valence-band top and 1.53 eV below the conduction-band bottom.", "Counting from the valence-band top, the study from r²SCAN's energies, in the same gap, has (+3/+2) at 0.18 eV; (+2/0) at 0.51 eV; (0/−1) at 1.34 eV; (−1/−2) at 1.44 eV; (−2/−3) at 2.53 eV. Not all of that study's levels are settled.", "At a charge of −3, with two unpaired electrons and 88% of the atoms' spin on one Ni, it has 6 O at 1.91 to 2.19 Å, where Sb had 6 O at 1.88 to 2.09 Å. At a charge of −2, with three unpaired electrons and 66% of the atoms' spin on one Ni, it has 6 O at 1.81 to 2.18 Å, where Sb had 6 O at 1.88 to 2.09 Å. At a charge of 0, with one unpaired electron and 83% of the atoms' spin on one O, it has 6 O at 1.84 to 1.93 Å, where Sb had 6 O at 1.88 to 2.09 Å. At a charge of +2, with one unpaired electron and 80% of the atoms' spin on two O, it has 6 O at 1.83 to 1.91 Å, where Sb had 6 O at 1.88 to 2.09 Å, and lies 0.4 Å off the site, and 2 O atoms have moved 0.8 Å off their sites, and two O have formed a bond of 1.30 Å. At a charge of +3, with two unpaired electrons and 84% of the atoms' spin on four O, it has 6 O at 1.87 to 1.94 Å, where Sb had 6 O at 1.88 to 2.09 Å.", "At a charge of +1 the run of a structure that isn't among the stable ones in r²SCAN didn't finish soundly, and is left out.", "At a charge of +2, HSE06 leaves a force of 1.5 eV/Å, net of any in the perfect cell, on an atom, so that state might gain up to some tenths of an eV by relaxing.", "Where Ni has a partly filled d or f shell, its levels are less sure, since its structures and spins come from semilocal functionals, and a hybrid too can misplace such a shell. At a charge of +1 a state with two unpaired electrons lay lowest in PBEsol, but had some of its charge in a band. So the one that was kept, with no unpaired electrons, may be an excited state, and that charge more stable than it seems.", "In r²SCAN another spin lay about as low at a charge of −1. The hybrid may not have been run with that spin, so such a charge may be more stable than it seems here.", "In the study in r²SCAN, the last hole at a charge of +3 is bound hardly more deeply, if at all, than one that traps itself in the perfect crystal, which gains 0.86 eV with its self-interaction avoided. So it may belong or pass to the host, and that charge may not be stable. In such a compound of Bi, HSE06's gap may be too wide as well as too narrow, and the levels' depths err with it.", "The remaining notes are on the crystal's structure and ground state.", "Without spin–orbit coupling, a wide gap in r²SCAN of an oxide of Bi is typically within about 10% of the measured edge of absorption."]}, "run_times": {"this_property": ["Our DFT code, HSE06 single point with band energies (26 atoms, 36 k-points, bands at 3 k-points): 3.5 min on 16 vCPUs (AMD EPYC).", "Our DFT code, r²SCAN single point with band energies (26 atoms, 72 k-points, bands at 4 k-points): 11 s on 16 vCPUs (AMD EPYC).", "Our DFT code, r²SCAN DFPT Γ-point phonons, permittivity and Born charges with their ground state (26 atoms, 48 k-points, further k-points of its own for the field's response): 89 s on 16 vCPUs (AMD EPYC).", "pydefect, finite-size charge corrections, 51 runs: 2 to 5 s each on 4 vCPUs, summing to 2.4 min.", "Its runs, timed or not, include those on the perfect crystal, and the semilocal search for the defect's structures."]}}